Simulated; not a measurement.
{"series": "dissociative adsorption, as the site's atoms change (reaction: PH₃(g) → PH₂* + H*; crystal: Ge; face: (001)-2×1; cover of the other sites: none; site: the two atoms of one dimer)", "what_changes": "the site's atoms", "about": "These values are gathered from the members' own records, and the series may have further members that aren't given here. A pair of members is compared in the methods that have both. The methods disagree on it if two put it in opposite orders, each by more than any stated margin, and it's otherwise too close to tell if one is within that margin. Signs are counted likewise. A percentage is null where the mean size is within the margin. Agreement between methods doesn't show that they're right.", "quantities": [{"quantity": "the barrier from the lowest earlier minimum on the surface to the saddle, in eV", "methods_and_checks": ["Plane-wave PAW DFT on slabs in the DFT code, with no zero-point terms. A learned potential proposed the structures, r²SCAN+rVV10 converged them, and any other method is a single point on those. This sort of step missed our check against measurements. Against 3 measured activation energies of hydrides' and HCl's sticking on Si(001) and Ge(001), with zero-point terms added and the lowest of our mechanisms for each, r²SCAN+rVV10 was off by 0.33 eV on average (98% of their mean size), and too low in each. On the same structures the error was 0.26 eV (77%) in HSE06-D3(BJ), 0.21 eV (62%) in rev-vdW-DF2, 0.19 eV (57%) in RPBE. An apparent activation energy of sticking is only a rough measure of the saddle's energy from the gas. RPBE has no dispersion term, so can put a state that dispersion binds, as it does a large adsorbed molecule, far too high. The methods' agreement is therefore also counted without it."], "members": [{"member": "at the two atoms of one dimer (bare Ge and bare B)", "note": "Its reaction energy is for the product in which PH₂ goes to the Ge atom and H to the B atom, and its other values are for a path on which PH₂ goes to the B atom and H to the Ge atom.", "r²SCAN+rVV10": 0.93, "HSE06-D3(BJ)": 1.01, "rev-vdW-DF2": 0.84, "RPBE": 0.85}, {"member": "at the two atoms of one dimer (bare Ge and bare Ga)", "note": "Its own record lists a doubt.", "r²SCAN+rVV10": 1.25, "HSE06-D3(BJ)": 1.35, "rev-vdW-DF2": 1.16, "RPBE": 1.11}, {"member": "at the two atoms of one dimer (bare Ge and bare Ge)", "r²SCAN+rVV10": 0.85, "HSE06-D3(BJ)": 0.97, "rev-vdW-DF2": 0.88, "RPBE": 0.87}, {"member": "at the two atoms of one dimer (bare Ge and bare P)", "note": "Its own record lists a doubt. The program warned of one of its states in HSE06-D3(BJ).", "r²SCAN+rVV10": 1.02, "HSE06-D3(BJ)": 1.12, "rev-vdW-DF2": 0.93, "RPBE": 0.98}, {"member": "at the two atoms of one dimer (bare Ge and bare Si)", "r²SCAN+rVV10": 0.8, "HSE06-D3(BJ)": 0.91, "rev-vdW-DF2": 0.81, "RPBE": 0.8}, {"member": "at the two atoms of one dimer (bare Ge and bare Sn)", "r²SCAN+rVV10": 1.1, "HSE06-D3(BJ)": 1.23, "rev-vdW-DF2": 1.12, "RPBE": 1.1}], "agreement": {"margin": 0.03, "all methods but RPBE": {"on_each_member's_sign": {"agree": 6, "disagree": 0}, "on_each_pair's_order": {"agree": 13, "disagree": 1, "too_close_to_tell": 1}}, "all methods": {"on_each_member's_sign": {"agree": 6, "disagree": 0}, "on_each_pair's_order": {"agree": 12, "disagree": 1, "too_close_to_tell": 2}}, "HSE06-D3(BJ) against r²SCAN+rVV10": {"on_each_member's_sign": {"agree": 6, "disagree": 0}, "on_each_pair's_order": {"agree": 15, "disagree": 0}, "mean_difference": 0.107, "mean_absolute_difference_as_percent_of_the_mean_size": 10.8, "mean_absolute_difference_in_changes_between_members_as_percent_of_their_mean_size": 10.4}, "rev-vdW-DF2 against r²SCAN+rVV10": {"on_each_member's_sign": {"agree": 6, "disagree": 0}, "on_each_pair's_order": {"agree": 13, "disagree": 1, "too_close_to_tell": 1}, "mean_difference": -0.035, "mean_absolute_difference_as_percent_of_the_mean_size": 5.5, "mean_absolute_difference_in_changes_between_members_as_percent_of_their_mean_size": 33.3}, "RPBE against r²SCAN+rVV10": {"on_each_member's_sign": {"agree": 6, "disagree": 0}, "on_each_pair's_order": {"agree": 13, "disagree": 0, "too_close_to_tell": 2}, "mean_difference": -0.04, "mean_absolute_difference_as_percent_of_the_mean_size": 4.7, "mean_absolute_difference_in_changes_between_members_as_percent_of_their_mean_size": 35.0}}}, {"quantity": "the largest rise on the whole way from the reactants to the products, any desorption included, in eV", "methods_and_checks": ["Plane-wave PAW DFT on slabs in the DFT code, with no zero-point terms. A learned potential proposed the structures, r²SCAN+rVV10 converged them, and any other method is a single point on those. This sort of step missed our check against measurements. Against 3 measured activation energies of hydrides' and HCl's sticking on Si(001) and Ge(001), with zero-point terms added and the lowest of our mechanisms for each, r²SCAN+rVV10 was off by 0.33 eV on average (98% of their mean size), and too low in each. On the same structures the error was 0.26 eV (77%) in HSE06-D3(BJ), 0.21 eV (62%) in rev-vdW-DF2, 0.19 eV (57%) in RPBE. An apparent activation energy of sticking is only a rough measure of the saddle's energy from the gas. RPBE has no dispersion term, so can put a state that dispersion binds, as it does a large adsorbed molecule, far too high. The methods' agreement is therefore also counted without it."], "members": [{"member": "at the two atoms of one dimer (bare Ge and bare B)", "note": "Its reaction energy is for the product in which PH₂ goes to the Ge atom and H to the B atom, and its other values are for a path on which PH₂ goes to the B atom and H to the Ge atom.", "r²SCAN+rVV10": 0.93, "HSE06-D3(BJ)": 1.01, "rev-vdW-DF2": 0.84, "RPBE": 0.85}, {"member": "at the two atoms of one dimer (bare Ge and bare Ga)", "note": "Its own record lists a doubt.", "r²SCAN+rVV10": 1.25, "HSE06-D3(BJ)": 1.35, "rev-vdW-DF2": 1.16, "RPBE": 1.11}, {"member": "at the two atoms of one dimer (bare Ge and bare Ge)", "r²SCAN+rVV10": 0.85, "HSE06-D3(BJ)": 0.97, "rev-vdW-DF2": 0.88, "RPBE": 0.87}, {"member": "at the two atoms of one dimer (bare Ge and bare P)", "note": "Its own record lists a doubt. The program warned of one of its states in HSE06-D3(BJ).", "r²SCAN+rVV10": 1.02, "HSE06-D3(BJ)": 1.12, "rev-vdW-DF2": 0.93, "RPBE": 0.98}, {"member": "at the two atoms of one dimer (bare Ge and bare Si)", "r²SCAN+rVV10": 0.8, "HSE06-D3(BJ)": 0.91, "rev-vdW-DF2": 0.81, "RPBE": 0.8}, {"member": "at the two atoms of one dimer (bare Ge and bare Sn)", "r²SCAN+rVV10": 1.1, "HSE06-D3(BJ)": 1.23, "rev-vdW-DF2": 1.12, "RPBE": 1.1}], "agreement": {"margin": 0.03, "all methods but RPBE": {"on_each_member's_sign": {"agree": 6, "disagree": 0}, "on_each_pair's_order": {"agree": 13, "disagree": 1, "too_close_to_tell": 1}}, "all methods": {"on_each_member's_sign": {"agree": 6, "disagree": 0}, "on_each_pair's_order": {"agree": 12, "disagree": 1, "too_close_to_tell": 2}}, "HSE06-D3(BJ) against r²SCAN+rVV10": {"on_each_member's_sign": {"agree": 6, "disagree": 0}, "on_each_pair's_order": {"agree": 15, "disagree": 0}, "mean_difference": 0.107, "mean_absolute_difference_as_percent_of_the_mean_size": 10.8, "mean_absolute_difference_in_changes_between_members_as_percent_of_their_mean_size": 10.4}, "rev-vdW-DF2 against r²SCAN+rVV10": {"on_each_member's_sign": {"agree": 6, "disagree": 0}, "on_each_pair's_order": {"agree": 13, "disagree": 1, "too_close_to_tell": 1}, "mean_difference": -0.035, "mean_absolute_difference_as_percent_of_the_mean_size": 5.5, "mean_absolute_difference_in_changes_between_members_as_percent_of_their_mean_size": 33.3}, "RPBE against r²SCAN+rVV10": {"on_each_member's_sign": {"agree": 6, "disagree": 0}, "on_each_pair's_order": {"agree": 13, "disagree": 0, "too_close_to_tell": 2}, "mean_difference": -0.04, "mean_absolute_difference_as_percent_of_the_mean_size": 4.7, "mean_absolute_difference_in_changes_between_members_as_percent_of_their_mean_size": 35.0}}}, {"quantity": "the saddle's energy from the gas, in eV", "methods_and_checks": ["Plane-wave PAW DFT on slabs in the DFT code, with no zero-point terms. A learned potential proposed the structures, r²SCAN+rVV10 converged them, and any other method is a single point on those. This sort of step missed our check against measurements. Against 3 measured activation energies of hydrides' and HCl's sticking on Si(001) and Ge(001), with zero-point terms added and the lowest of our mechanisms for each, r²SCAN+rVV10 was off by 0.33 eV on average (98% of their mean size), and too low in each. On the same structures the error was 0.26 eV (77%) in HSE06-D3(BJ), 0.21 eV (62%) in rev-vdW-DF2, 0.19 eV (57%) in RPBE. An apparent activation energy of sticking is only a rough measure of the saddle's energy from the gas. RPBE has no dispersion term, so can put a state that dispersion binds, as it does a large adsorbed molecule, far too high. The methods' agreement is therefore also counted without it."], "members": [{"member": "at the two atoms of one dimer (bare Ge and bare B)", "note": "Its reaction energy is for the product in which PH₂ goes to the Ge atom and H to the B atom, and its other values are for a path on which PH₂ goes to the B atom and H to the Ge atom.", "r²SCAN+rVV10": -0.46, "HSE06-D3(BJ)": -0.57, "rev-vdW-DF2": -0.36, "RPBE": 0.07}, {"member": "at the two atoms of one dimer (bare Ge and bare Ga)", "note": "Its own record lists a doubt.", "r²SCAN+rVV10": 0.2, "HSE06-D3(BJ)": 0.21, "rev-vdW-DF2": 0.32, "RPBE": 0.7}, {"member": "at the two atoms of one dimer (bare Ge and bare Ge)", "r²SCAN+rVV10": -0.19, "HSE06-D3(BJ)": -0.16, "rev-vdW-DF2": 0.06, "RPBE": 0.47}, {"member": "at the two atoms of one dimer (bare Ge and bare P)", "note": "Its own record lists a doubt. The program warned of one of its states in HSE06-D3(BJ).", "r²SCAN+rVV10": -0.07, "HSE06-D3(BJ)": -0.1, "rev-vdW-DF2": 0.06, "RPBE": 0.44}, {"member": "at the two atoms of one dimer (bare Ge and bare Si)", "r²SCAN+rVV10": -0.44, "HSE06-D3(BJ)": -0.42, "rev-vdW-DF2": -0.2, "RPBE": 0.2}, {"member": "at the two atoms of one dimer (bare Ge and bare Sn)", "r²SCAN+rVV10": 0.01, "HSE06-D3(BJ)": 0.05, "rev-vdW-DF2": 0.25, "RPBE": 0.68}], "agreement": {"margin": 0.03, "all methods but RPBE": {"on_each_member's_sign": {"agree": 3, "disagree": 2, "too_close_to_tell": 1}, "on_each_pair's_order": {"agree": 13, "disagree": 0, "too_close_to_tell": 2}}, "all methods": {"on_each_member's_sign": {"agree": 1, "disagree": 4, "too_close_to_tell": 1}, "on_each_pair's_order": {"agree": 12, "disagree": 0, "too_close_to_tell": 3}}, "HSE06-D3(BJ) against r²SCAN+rVV10": {"on_each_member's_sign": {"agree": 5, "disagree": 0, "too_close_to_tell": 1}, "on_each_pair's_order": {"agree": 14, "disagree": 0, "too_close_to_tell": 1}, "mean_difference": -0.00667, "mean_absolute_difference_as_percent_of_the_mean_size": 17.5, "mean_absolute_difference_in_changes_between_members_as_percent_of_their_mean_size": 19.7}, "rev-vdW-DF2 against r²SCAN+rVV10": {"on_each_member's_sign": {"agree": 3, "disagree": 2, "too_close_to_tell": 1}, "on_each_pair's_order": {"agree": 13, "disagree": 0, "too_close_to_tell": 2}, "mean_difference": 0.18, "mean_absolute_difference_as_percent_of_the_mean_size": 78.8, "mean_absolute_difference_in_changes_between_members_as_percent_of_their_mean_size": 25.6}, "RPBE against r²SCAN+rVV10": {"on_each_member's_sign": {"agree": 1, "disagree": 4, "too_close_to_tell": 1}, "on_each_pair's_order": {"agree": 12, "disagree": 0, "too_close_to_tell": 3}, "mean_difference": 0.585, "mean_absolute_difference_as_percent_of_the_mean_size": 256.2, "mean_absolute_difference_in_changes_between_members_as_percent_of_their_mean_size": 29.6}}}, {"quantity": "the adsorption energy, in eV", "methods_and_checks": ["Plane-wave PAW DFT on slabs in the DFT code, with no zero-point terms. A learned potential proposed the structures, r²SCAN+rVV10 converged them, and any other method is a single point on those. This sort of step missed our check against measurements. Against 3 measured activation energies of hydrides' and HCl's sticking on Si(001) and Ge(001), with zero-point terms added and the lowest of our mechanisms for each, r²SCAN+rVV10 was off by 0.33 eV on average (98% of their mean size), and too low in each. On the same structures the error was 0.26 eV (77%) in HSE06-D3(BJ), 0.21 eV (62%) in rev-vdW-DF2, 0.19 eV (57%) in RPBE. An apparent activation energy of sticking is only a rough measure of the saddle's energy from the gas. RPBE has no dispersion term, so can put a state that dispersion binds, as it does a large adsorbed molecule, far too high. The methods' agreement is therefore also counted without it."], "members": [{"member": "at the two atoms of one dimer (bare Ge and bare B)", "note": "Its reaction energy is for the product in which PH₂ goes to the Ge atom and H to the B atom, and its other values are for a path on which PH₂ goes to the B atom and H to the Ge atom.", "r²SCAN+rVV10": -1.39, "HSE06-D3(BJ)": -1.57, "rev-vdW-DF2": -1.19, "RPBE": -0.77}, {"member": "at the two atoms of one dimer (bare Ge and bare Ga)", "note": "Its own record lists a doubt.", "r²SCAN+rVV10": -1.05, "HSE06-D3(BJ)": -1.14, "rev-vdW-DF2": -0.83, "RPBE": -0.41}, {"member": "at the two atoms of one dimer (bare Ge and bare Ge)", "r²SCAN+rVV10": -1.04, "HSE06-D3(BJ)": -1.13, "rev-vdW-DF2": -0.83, "RPBE": -0.4}, {"member": "at the two atoms of one dimer (bare Ge and bare P)", "note": "Its own record lists a doubt. The program warned of one of its states in HSE06-D3(BJ).", "r²SCAN+rVV10": -1.09, "HSE06-D3(BJ)": -1.22, "rev-vdW-DF2": -0.87, "RPBE": -0.53}, {"member": "at the two atoms of one dimer (bare Ge and bare Si)", "r²SCAN+rVV10": -1.24, "HSE06-D3(BJ)": -1.33, "rev-vdW-DF2": -1.02, "RPBE": -0.6}, {"member": "at the two atoms of one dimer (bare Ge and bare Sn)", "r²SCAN+rVV10": -1.1, "HSE06-D3(BJ)": -1.19, "rev-vdW-DF2": -0.86, "RPBE": -0.42}], "agreement": {"margin": 0.03, "all methods but RPBE": {"on_each_member's_sign": {"agree": 6, "disagree": 0}, "on_each_pair's_order": {"agree": 11, "disagree": 0, "too_close_to_tell": 4}}, "all methods": {"on_each_member's_sign": {"agree": 6, "disagree": 0}, "on_each_pair's_order": {"agree": 11, "disagree": 0, "too_close_to_tell": 4}}, "HSE06-D3(BJ) against r²SCAN+rVV10": {"on_each_member's_sign": {"agree": 6, "disagree": 0}, "on_each_pair's_order": {"agree": 13, "disagree": 0, "too_close_to_tell": 2}, "mean_difference": -0.112, "mean_absolute_difference_as_percent_of_the_mean_size": 9.7, "mean_absolute_difference_in_changes_between_members_as_percent_of_their_mean_size": 24.5}, "rev-vdW-DF2 against r²SCAN+rVV10": {"on_each_member's_sign": {"agree": 6, "disagree": 0}, "on_each_pair's_order": {"agree": 11, "disagree": 0, "too_close_to_tell": 4}, "mean_difference": 0.218, "mean_absolute_difference_as_percent_of_the_mean_size": 19.0, "mean_absolute_difference_in_changes_between_members_as_percent_of_their_mean_size": 9.9}, "RPBE against r²SCAN+rVV10": {"on_each_member's_sign": {"agree": 6, "disagree": 0}, "on_each_pair's_order": {"agree": 11, "disagree": 0, "too_close_to_tell": 4}, "mean_difference": 0.63, "mean_absolute_difference_as_percent_of_the_mean_size": 54.7, "mean_absolute_difference_in_changes_between_members_as_percent_of_their_mean_size": 28.3}}}, {"quantity": "the reaction energy, in eV", "methods_and_checks": ["Plane-wave PAW DFT on slabs in the DFT code, with no zero-point terms. A learned potential proposed the structures, r²SCAN+rVV10 converged them, and any other method is a single point on those. This sort of step missed our check against measurements. Against 3 measured activation energies of hydrides' and HCl's sticking on Si(001) and Ge(001), with zero-point terms added and the lowest of our mechanisms for each, r²SCAN+rVV10 was off by 0.33 eV on average (98% of their mean size), and too low in each. On the same structures the error was 0.26 eV (77%) in HSE06-D3(BJ), 0.21 eV (62%) in rev-vdW-DF2, 0.19 eV (57%) in RPBE. An apparent activation energy of sticking is only a rough measure of the saddle's energy from the gas. RPBE has no dispersion term, so can put a state that dispersion binds, as it does a large adsorbed molecule, far too high. The methods' agreement is therefore also counted without it."], "members": [{"member": "at the two atoms of one dimer (bare Ge and bare B)", "note": "Its reaction energy is for the product in which PH₂ goes to the Ge atom and H to the B atom, and its other values are for a path on which PH₂ goes to the B atom and H to the Ge atom.", "r²SCAN+rVV10": -1.79, "HSE06-D3(BJ)": -1.92, "rev-vdW-DF2": -1.54, "RPBE": -1.19}, {"member": "at the two atoms of one dimer (bare Ge and bare Ga)", "note": "Its own record lists a doubt.", "r²SCAN+rVV10": -1.09, "HSE06-D3(BJ)": -1.13, "rev-vdW-DF2": -0.82, "RPBE": -0.53}, {"member": "at the two atoms of one dimer (bare Ge and bare Ge)", "r²SCAN+rVV10": -1.57, "HSE06-D3(BJ)": -1.61, "rev-vdW-DF2": -1.2, "RPBE": -0.84}, {"member": "at the two atoms of one dimer (bare Ge and bare P)", "note": "Its own record lists a doubt. The program warned of one of its states in HSE06-D3(BJ).", "r²SCAN+rVV10": -1.31, "HSE06-D3(BJ)": -1.44, "rev-vdW-DF2": -1.1, "RPBE": -0.79}, {"member": "at the two atoms of one dimer (bare Ge and bare Si)", "r²SCAN+rVV10": -1.87, "HSE06-D3(BJ)": -1.91, "rev-vdW-DF2": -1.51, "RPBE": -1.14}, {"member": "at the two atoms of one dimer (bare Ge and bare Sn)", "r²SCAN+rVV10": -1.2, "HSE06-D3(BJ)": -1.26, "rev-vdW-DF2": -0.84, "RPBE": -0.46}], "agreement": {"margin": 0.03, "all methods but RPBE": {"on_each_member's_sign": {"agree": 6, "disagree": 0}, "on_each_pair's_order": {"agree": 13, "disagree": 0, "too_close_to_tell": 2}}, "all methods": {"on_each_member's_sign": {"agree": 6, "disagree": 0}, "on_each_pair's_order": {"agree": 13, "disagree": 2}}, "HSE06-D3(BJ) against r²SCAN+rVV10": {"on_each_member's_sign": {"agree": 6, "disagree": 0}, "on_each_pair's_order": {"agree": 14, "disagree": 0, "too_close_to_tell": 1}, "mean_difference": -0.0733, "mean_absolute_difference_as_percent_of_the_mean_size": 5.0, "mean_absolute_difference_in_changes_between_members_as_percent_of_their_mean_size": 12.5}, "rev-vdW-DF2 against r²SCAN+rVV10": {"on_each_member's_sign": {"agree": 6, "disagree": 0}, "on_each_pair's_order": {"agree": 13, "disagree": 0, "too_close_to_tell": 2}, "mean_difference": 0.303, "mean_absolute_difference_as_percent_of_the_mean_size": 20.6, "mean_absolute_difference_in_changes_between_members_as_percent_of_their_mean_size": 20.6}, "RPBE against r²SCAN+rVV10": {"on_each_member's_sign": {"agree": 6, "disagree": 0}, "on_each_pair's_order": {"agree": 13, "disagree": 2}, "mean_difference": 0.647, "mean_absolute_difference_as_percent_of_the_mean_size": 43.9, "mean_absolute_difference_in_changes_between_members_as_percent_of_their_mean_size": 29.3}}}]}